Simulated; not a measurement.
{"formula": "Mg(VO)4(PO4)4", "space_group": "P1", "property": "orbital make-up of the electronic states", "method": {"name": "r²SCAN+U (U = 1 eV on V), with Löwdin's projections of the states", "program": "our DFT code", "known_error": "In our tests on eleven compounds of Cr to Ni, VASP's U, which acts on other orbitals than our DFT code's, gave the d states 1 to 9 points more of the valence edge, in one made the lowest empty state another band's, and moved the d states' centre up by up to 0.4 eV and the anion's p down by up to 0.6 in the five where those were compared, while another choice of orbitals often changes a share by 10 to 60% of itself."}, "notes": ["Our DFT code projects the states on free atoms' orbitals, made orthogonal by Löwdin's method, and our own script averages over energy, so counts and shares are approximate.", "A shell's centre is the mean energy of the middle 80% of its filled states, over all its element's atoms, and its marks are the means around their 10% and 90% points. Its count includes its share of the bonds, so a formally empty shell has one too.", "What a shell has below the lowest energy that is counted, as in the 2s bands of N, O and F, is left out, so its count can be short.", "Energies are from the valence-band top, and states are counted down to −12 eV. A shell may have gaps between its marks, so its centre is a mean and needn't be a level. Weight in a distant band can pull a mark far out, and the centre too.", "The U lowers the filled states of the shell that it acts on and raises the empty ones, so these figures depend on its size.", "The shares of the highest filled and the lowest empty state are means over any states that are degenerate with them. Those within 0.3 eV can differ, since a flatter band nearby can outweigh that state.", "The rest of the states lies in shells that aren't named, such as most elements' outer s, or in no orbital, as between the atoms. Most metals' empty p shells aren't projected on, so their neighbours' counts and shares take in part of that weight.", "The remaining notes are on the crystal's structure and ground state.", "r²SCAN+U can choose the wrong magnetic order, or give one to a crystal that really has none.", "A U can give moments to a compound with one d electron that really has none, as it does the metal SrVO₃, and VO₂, whose ions really pair."], "caution": "The crystal's structure or ground state is in some doubt; see the notes after the results.", "structure": {"cell": {"a": 5.126, "b": 7.307, "c": 10.164, "alpha": 68.33, "beta": 78.78, "gamma": 69.69}, "sites": [["Mg", "1a", -0.0776, 0.0464, -0.0059], ["V", "1a", 0.2203, 0.5433, 0.1799], ["V", "1a", 0.2727, 0.3109, 0.9368], ["V", "1a", 0.3454, 0.0789, 0.6661], ["V", "1a", 0.8104, 0.7857, 0.4414], ["P", "1a", 0.5441, 0.858, 0.1683], ["P", "1a", 0.6922, 0.3714, 0.6622], ["P", "1a", 0.8605, 0.2553, 0.2349], ["P", "1a", 0.9611, 0.7848, 0.7329], ["O", "1a", 0.0525, 0.625, 0.3803], ["O", "1a", 0.1486, 0.8796, 0.7726], ["O", "1a", 0.0761, 0.3126, 0.2832], ["O", "1a", 0.2247, 0.1504, 0.868], ["O", "1a", 0.3118, 0.4974, 0.0292], ["O", "1a", 0.3073, 0.8091, 0.1296], ["O", "1a", 0.4473, 1.0139, 0.528], ["O", "1a", 0.4894, 0.3078, 0.608], ["O", "1a", 0.5298, 0.8176, 0.328], ["O", "1a", 0.5188, 0.0883, 0.0844], ["O", "1a", 0.6429, 0.3087, 0.8262], ["O", "1a", 0.5716, 0.3957, 0.2601], ["O", "1a", 0.6562, 0.9043, 0.7699], ["O", "1a", 0.6445, 0.6051, 0.5946], ["O", "1a", 0.841, 0.7527, 0.113], ["O", "1a", 0.8739, 0.0272, 0.3171], ["O", "1a", 0.9977, 0.8111, 0.5742], ["O", "1a", 0.9928, 0.2633, 0.6188], ["O", "1a", 0.9371, 0.2641, 0.0774], ["O", "1a", 1.0258, 0.5586, 0.8194]], "relaxed_in": "r²SCAN+U (U = 1 eV on V)", "starting_structure": "a calculated one from the Materials Project"}, "values": {"filled_shells": {"V 3d": {"electrons_per_atom": 2.9, "centre_eV": -4.59, "lower_mark_eV": -7.6, "upper_mark_eV": -1.1}, "P 3p": {"electrons_per_atom": 1.0, "centre_eV": -6.66, "lower_mark_eV": -7.7, "upper_mark_eV": -3.7}, "O 2p": {"electrons_per_atom": 4.9, "centre_eV": -4.31, "lower_mark_eV": -7.6, "upper_mark_eV": -2.1}}, "shares_within_0.3_eV_of_the_valence_band_top_percent": {"V 3d": 67, "O 2p": 30, "P 3p": 1, "the rest": 2}, "shares_within_0.3_eV_of_the_conduction_band_bottom_percent": {"V 3d": 78, "O 2p": 18, "P 3p": 2, "the rest": 3}, "shares_of_the_highest_filled_state_percent": {"V 3d": 65, "O 2p": 32, "the rest": 2}, "shares_of_the_lowest_empty_state_percent": {"V 3d": 82, "O 2p": 12, "P 3p": 3, "the rest": 3}, "other_spins_edge_below_the_valence_band_top_eV": 1.46, "other_spins_edge_above_the_conduction_band_bottom_eV": 0.02, "top_and_bottom_have_opposite_spins": false}, "ground_state": {"method": "r²SCAN+U", "program": "our DFT code", "energy_above_hull_meV_per_atom": 34, "magnetic_order": "ferromagnetic", "kind_of_order_is_decided_in_this_method": false}, "notes_on_the_results": {"notes": ["The remaining notes are on the crystal's structure and ground state.", "The crystal's relaxation moved far from the starting structure.", "The magnetic order is undecided, since the lowest states are too close to rank with confidence.", "The electrons with a U may settle in several states, and this is the lowest that a search found in this cell."]}, "run_times": {"this_property": ["Our DFT code, r²SCAN+U single point with density of states (29 atoms, 90 k-points, 648-point k-mesh for the density of states, spin-polarised): 6.6 min on 16 vCPUs (AMD EPYC)."]}}